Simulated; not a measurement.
{"formula": "Ag2Zn3Al", "space_group": "C2/m", "property": "plasma frequency and Fermi velocity", "method": {"name": "r²SCAN", "program": "The DFT code and BoltzTraP2 26.3.1", "known_error": "In our tests on 28 metals, its plasma frequencies missed the measured ones by 13% in the median and were mostly too high, most of all in the magnets Fe and FeSn, at 1.7 and 2.6 times the measured."}, "notes": ["BoltzTraP2 interpolated the bands from 6878 irreducible k-points. The sums over the Fermi surface are at 300 K, without spin–orbit coupling. The plasma frequency is Drude's, unscreened. All electrons are taken to have one mean free path λ, which isn't calculated. Correlations that make electrons heavier are left out."], "values": {"plasma_frequency_eV": 6.63, "rms_fermi_velocity_1e5_m_per_s": 9.85, "resistivity_times_mean_free_path_1e-16_ohm_m2": 11.9, "lowest_plasma_frequency_eV": 6.06, "highest_plasma_frequency_eV": 7.03, "resistivity_times_mean_free_path_along_best_axis_1e-16_ohm_m2": 9.84, "resistivity_times_mean_free_path_along_worst_axis_1e-16_ohm_m2": 14.5}, "structure": {"cell": {"a": 17.703, "b": 2.899, "c": 7.842, "beta": 106.34}, "sites": [["Ag", "4i", 0.0705, 0, 0.1317], ["Ag", "4i", 0.3054, 0, 0.6291], ["Zn", "4i", 0.0691, 0, 0.7694], ["Zn", "4i", 0.3127, 0, 0.2943], ["Zn", "4i", 0.4449, 0, 0.572], ["Al", "4i", 0.3135, 0, 0.9672]], "relaxed_in": "r²SCAN", "starting_structure": "a calculated one from the Alexandria database"}, "ground_state": {"method": "r²SCAN", "program": "dft", "energy_above_hull_meV_per_atom": 89, "magnetic_order": "none"}, "notes_on_the_results": {"notes": ["The plasma frequency is 7.03 eV along b, 6.77 at 26° from the normal to the ab plane and 6.06 at 5° from [10−1], with a root mean square of 6.63. On their own k-mesh, these sums have 0.28 states per eV and atom at the Fermi level.", "The resistivity times λ is 9.84 × 10⁻¹⁶ Ω m² along b, 12.2 at 19° from the normal to the ab plane and 14.5 at 19° from a, with a harmonic mean of 11.9."]}, "run_times": {"this_property": ["r²SCAN single point with band energies, 16 runs (12 atoms, 300 k-points): from 26 s (bands at 320 k-points) to 1.7 min (bands at 1,147 k-points) on 16 vCPUs (Intel Xeon), summing to 13 min.", "BoltzTraP2, band interpolation and Boltzmann transport, 4 runs (12 atoms): from 10 s (5 bands, 111 irreducible k-points) to 36 s (6 bands, 2,521 irreducible k-points) on 4 vCPUs (Intel Xeon), summing to 74 s.", "BoltzTraP2, band interpolation and Boltzmann transport (12 atoms, 6 bands, 6,878 irreducible k-points): 1.9 min on 32 vCPUs (AMD EPYC).", "Together these used 4.6 vCPU-hours."]}}